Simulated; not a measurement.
{"formula": "La3Co", "space_group": "Pnma", "property": "phonon-limited electrical resistivity", "method": {"name": "An attempt at harmonic phonons and their coupling to each spin's electrons by linear response in PBEsol, without spin–orbit coupling", "program": "dft", "known_error": "It leaves out magnons and disorder of the spins, and in our tests it gave 0.24 to 0.79 times the measured resistivities of seven magnets that are ordered at 300 K, and Fe's current a polarisation of 21%, against 77% measured in a film (arXiv:2412.20531)."}, "notes": ["It's in PBEsol since we don't run r²SCAN's linear response on magnets.", "The remaining notes are on the crystal's structure and ground state.", "r²SCAN puts the magnetic metals Cr, Fe and Co too low in energy beside many of their compounds, so one that has been made can seem unstable, most of all where that element is among its competing phases."], "caution": "The crystal's structure or ground state is in some doubt; see the notes after the results.", "values": {"resistivity_300K_microohm_cm": null}, "structure": {"cell": {"a": 7.027, "b": 10.043, "c": 6.788}, "sites": [["La", "4c", 0.0777, 0.25, 0.1294], ["La", "8d", 0.1451, 0.0681, 0.672], ["Co", "4c", 0.3658, 0.25, 0.9526]], "relaxed_in": "r²SCAN", "starting_structure": "a calculated one from the Materials Project"}, "ground_state": {"method": "r²SCAN", "program": "dft", "energy_above_hull_meV_per_atom": 29, "magnetic_order": "ferromagnetic"}, "notes_on_the_results": {"notes": ["No value is given. PBEsol loses its moments, so the response would be of another state than the ground state's. Either state may be the real one.", "The remaining notes are on the crystal's structure and ground state.", "DFT often gives a metal weak moments that the real one lacks, so this one's may not be real."]}, "run_times": {"this_property": ["PBEsol single point, 2 runs (16 atoms): 40 s (24 k-points, spin-polarised) and 89 s (192 k-points) on 4 vCPUs (Intel Xeon).", "PBEsol single point (16 atoms, 192 k-points, spin-polarised): 20 s on 16 vCPUs (AMD EPYC).", "PBEsol relaxation (16 atoms, 90 k-points, 8 steps): 73 s on 16 vCPUs (Intel Xeon).", "Together these used 33 vCPU-minutes."]}}